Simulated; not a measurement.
{"material": "amorphous La₃₀Si₂₈Al₂₇Mg₁₅ oxide", "family": "silicate glasses and oxynitrides", "design": {"base": "Al", "second": "Si", "second_percent": 28, "third": "Mg", "third_percent": 15, "fourth": "La", "fourth_percent": 30, "nitrogen": 0}, "nominal_atomic_percent": {"Al": 10.53, "La": 11.7, "Mg": 5.85, "O": 61.01, "Si": 10.92}, "method": "One cell of this glass, which learned potentials quenched from the melt and DFT then relaxed. One cell's values scatter about the glass's. Springs kept the hot anions from pairing. So fast a quench leaves more disorder than a real glass has, and the composition may really crystallise or unmix. VASP then calculated the cells in r²SCAN+rVV10 at one k-point, without spin. A cell counts as relaxed if no force is over 0.15 eV/Å. A learned potential proposes how the ions follow a strain or a field, and directions in which it slides are pinned. That can leave one cell's modulus a fifth too high. The moduli are Voigt's averages, an upper bound. Neighbours are counted within 1.32 times the cation's usual distance to its three nearest anions, and their means are over the cations. The mean bond length averages each kind of bond's median. The formation energy is from the elements' crystals and molecules, whose runs had their own cutoff and k-meshes, with no correction. The electrons' responses are plain r²SCAN's. The spectrum is of independent electrons on a finer mesh, with the empty bands raised by HSE06's shift. Tauc's line is fitted where α is 30,000 to 200,000 per cm, and no gap is given where it ends well below the cells' lowest transitions. The index is at 633 nm, from ε∞ in a finite field, with that spectrum's dispersion.", "check_against_measurements": {"summary": "Against measurements on dense films and bulk glasses of oxides and oxynitrides, this method's mean error, and its root-mean-square error in a change, were: density 1% low and 5% (45 cases); Young's modulus 18% low and 21% (29 cases); index 1% high and 3% (34 cases); dielectric constant κ 3% low and 37% (76 cases); Tauc gap 13% low and 23% (31 cases, and 1 with no value). Over amorphous materials of all sorts, they were 1% high and 2% for 50 bond lengths, and 1% high and 13% for 53 coordination numbers. No formation energy or thermal conductivity was compared.", "properties": {"density": {"bar": "met", "least_change_taken_as_resolved": "12%"}, "Young's modulus": {"bar": "missed, with an error in a change of 21% (23% among films), against a bar of 11% and 64% for predicting no change", "least_change_taken_as_resolved": "26%"}, "refractive index": {"bar": "missed, with an error in a change of 4.1% among films, against a bar of 3.5% and 19% for predicting no change", "least_change_taken_as_resolved": "7%"}, "dielectric constant κ": {"bar": "missed, with an error in a change of 37% (45% among films), against a bar of 15% and 90% for predicting no change", "least_change_taken_as_resolved": "57%"}, "Tauc gap": {"bar": "missed, with an error in a change of 23%, against a bar of 9% and 39% for predicting no change", "least_change_taken_as_resolved": "26%"}, "mean bond length": {"bar": "missed, with an error in a change of 2.7% among films, against a bar of 2% and 22% for predicting no change", "least_change_taken_as_resolved": "4%"}, "mean coordination number": {"bar": "missed, with an error in a change of 13% (15% among films), against a bar of 10% and 69% for predicting no change", "least_change_taken_as_resolved": "17%"}}}, "atoms_in_the_cell": {"Al": 10, "La": 12, "Mg": 6, "O": 59, "Si": 10}, "density_g_per_cm3": 4.331, "youngs_modulus_gpa": 107.676, "mean_coordination": 5.342, "mean_bond_length_angstrom": 2.136, "formation_energy_ev_per_atom": -3.353, "bulk_modulus_gpa": 93.904, "shear_modulus_gpa": 41.132, "failures": [], "structure_from_the_learned_potential": {"cubic_cell_side_angstrom": 10.843, "positions_angstrom": {"Al": [[0.87, 6.199, 7.872], [8.341, 8.424, 9.986], [3.068, 6.784, 2.754], [1.577, 6.066, 5.296], [3.344, 9.778, 6.722], [6.161, 6.388, 9.869], [2.27, 10.628, 3.843], [7.089, 0.829, 6.535], [4.162, 6.786, 7.255], [10.141, 1.868, 2.097]], "La": [[4.602, 0.74, 1.898], [5.816, 3.432, 8.846], [5.439, 10.2, 9.115], [10.46, 8.439, 4.488], [10.736, 0.507, 6.881], [3.809, 1.963, 5.745], [5.693, 8.624, 4.664], [7.569, 2.984, 4.331], [9.497, 4.465, 10.293], [2.906, 5.761, 10.448], [8.596, 5.812, 6.753], [1.896, 3.394, 2.299]], "Mg": [[8.415, 1.198, 9.334], [0.575, 1.224, 10.323], [5.564, 7.764, 1.32], [5.424, 4.868, 2.334], [7.479, 9.907, 2.062], [0.754, 3.328, 8.195]], "O": [[4.419, 3.93, 6.884], [0.128, 6.596, 6.181], [0.989, 7.606, 8.964], [1.326, 4.462, 4.564], [1.723, 4.914, 8.772], [8.177, 7.226, 4.68], [5.949, 10.291, 3.191], [5.433, 5.931, 0.561], [6.008, 2.847, 1.852], [2.01, 1.942, 8.983], [8.416, 1.978, 2.216], [6.609, 8.07, 10.243], [6.889, 4.24, 6.316], [9.539, 4.131, 5.197], [0.786, 10.422, 4.714], [7.733, 2.717, 10.548], [10.111, 2.159, 9.017], [8.773, 9.555, 0.478], [10.805, 2.429, 3.652], [9.575, 6.739, 2.546], [7.343, 5.26, 2.978], [2.452, 1.735, 0.667], [6.972, 9.841, 6.658], [0.132, 10.304, 9.283], [5.271, 6.292, 5.957], [2.871, 1.47, 3.591], [4.548, 9.416, 0.658], [5.138, 4.073, 4.326], [10.717, 0.404, 1.249], [9.282, 7.036, 10.718], [1.793, 9.619, 7.497], [4.723, 6.245, 8.821], [0.174, 8.507, 1.356], [6.782, 1.36, 8.2], [4.424, 8.516, 7.234], [9.56, 9.328, 6.523], [3.309, 5.127, 2.172], [8.228, 10.054, 8.897], [7.198, 7.919, 2.38], [7.316, 5.224, 9.215], [2.526, 10.014, 2.179], [4.127, 0.352, 7.376], [0.511, 5.777, 0.815], [0.745, 2.672, 6.286], [10.795, 2.978, 0.932], [9.305, 9.869, 2.926], [6.803, 0.535, 0.745], [1.829, 7.121, 3.943], [2.537, 6.352, 6.74], [4.674, 7.312, 3.099], [2.748, 7.59, 1.2], [5.997, 1.529, 5.377], [4.521, 1.222, 10.055], [2.386, 9.464, 10.204], [10.207, 5.088, 8.196], [8.672, 1.311, 6.012], [3.815, 3.612, 10.18], [8.224, 7.766, 8.16], [3.477, 9.977, 4.982]], "Si": [[5.392, 4.678, 5.8], [2.947, 9.146, 0.866], [3.169, 2.125, 10.097], [7.214, 2.066, 1.09], [10.013, 9.8, 1.472], [8.27, 9.231, 7.463], [0.111, 3.418, 4.985], [10.366, 6.997, 1.104], [1.267, 9.205, 8.998], [8.005, 6.718, 3.121]]}}, "structure_relaxed_by_dft": {"cubic_cell_side_angstrom": 10.824, "positions_angstrom": {"Al": [[0.866, 6.183, 7.866], [8.341, 8.401, 9.973], [3.061, 6.786, 2.752], [1.574, 6.065, 5.294], [3.324, 9.76, 6.705], [6.165, 6.378, 9.853], [2.262, 10.627, 3.826], [7.061, 0.825, 6.52], [4.158, 6.775, 7.24], [10.125, 1.842, 2.096]], "La": [[4.59, 0.754, 1.891], [5.805, 3.427, 8.825], [5.43, 10.185, 9.1], [10.452, 8.436, 4.484], [10.7, 0.51, 6.892], [3.772, 1.959, 5.739], [5.687, 8.631, 4.655], [7.559, 2.965, 4.319], [9.497, 4.45, 10.26], [2.916, 5.766, 10.421], [8.571, 5.791, 6.741], [1.862, 3.426, 2.271]], "Mg": [[8.39, 1.202, 9.321], [0.562, 1.233, 10.304], [5.564, 7.746, 1.326], [5.413, 4.848, 2.33], [7.466, 9.895, 2.042], [0.762, 3.312, 8.166]], "O": [[4.399, 3.926, 6.868], [0.124, 6.591, 6.178], [0.999, 7.585, 8.972], [1.319, 4.464, 4.56], [1.706, 4.894, 8.783], [8.157, 7.22, 4.694], [5.949, 10.291, 3.178], [5.438, 5.915, 0.562], [5.996, 2.833, 1.844], [2.001, 1.931, 8.971], [8.401, 1.955, 2.203], [6.607, 8.058, 10.235], [6.87, 4.229, 6.293], [9.517, 4.101, 5.212], [0.789, 10.424, 4.718], [7.727, 2.728, 10.526], [10.089, 2.151, 8.981], [8.77, 9.534, 0.472], [10.778, 2.43, 3.636], [9.571, 6.716, 2.566], [7.332, 5.244, 2.982], [2.452, 1.749, 0.679], [6.949, 9.821, 6.652], [0.126, 10.282, 9.285], [5.258, 6.287, 5.936], [2.857, 1.489, 3.577], [4.554, 9.405, 0.662], [5.117, 4.067, 4.301], [10.717, 0.393, 1.247], [9.28, 7.01, 10.715], [1.773, 9.593, 7.474], [4.725, 6.242, 8.806], [0.185, 8.48, 1.37], [6.762, 1.36, 8.185], [4.407, 8.506, 7.229], [9.546, 9.306, 6.509], [3.298, 5.132, 2.158], [8.23, 10.045, 8.875], [7.196, 7.908, 2.382], [7.313, 5.21, 9.188], [2.518, 10.016, 2.164], [4.095, 0.357, 7.364], [0.534, 5.742, 0.845], [0.779, 2.639, 6.26], [10.753, 2.951, 0.908], [9.291, 9.858, 2.925], [6.793, 0.526, 0.708], [1.824, 7.124, 3.943], [2.528, 6.336, 6.747], [4.665, 7.317, 3.099], [2.743, 7.585, 1.197], [5.977, 1.528, 5.359], [4.521, 1.228, 10.047], [2.408, 9.461, 10.17], [10.193, 5.062, 8.164], [8.654, 1.302, 6.016], [3.807, 3.618, 10.155], [8.207, 7.746, 8.15], [3.47, 9.974, 4.965]], "Si": [[5.374, 4.669, 5.776], [2.949, 9.141, 0.859], [3.163, 2.125, 10.082], [7.203, 2.055, 1.076], [10.005, 9.776, 1.472], [8.254, 9.211, 7.449], [0.116, 3.403, 4.974], [10.364, 6.966, 1.125], [1.265, 9.189, 8.986], [7.994, 6.704, 3.133]]}}, "run_times": ["melt and quench on the learned potential PET-MAD-S 1.6 (with VASP's single points, to correct its pressure), 6 runs (97 to 100 atoms): 6,671 to 7,805 s each on 4 vCPUs (AMD EPYC).", "r²SCAN+rVV10 relaxation in VASP, 6 runs (97 to 100 atoms): 335 to 1,725 s each on 16 vCPUs (AMD EPYC, Intel Xeon).", "r²SCAN response to a field in VASP, 4 runs (100 atoms): 1,223 to 2,153 s each on 16 vCPUs (AMD EPYC, Intel Xeon).", "r²SCAN+rVV10 force constants in VASP, 4 runs (100 atoms): 841 to 1,372 s each on 16 vCPUs (AMD EPYC).", "r²SCAN+rVV10 elastic constants in VASP, 6 runs (97 to 100 atoms): 1,210 to 2,910 s each on 16 vCPUs (AMD EPYC, Intel Xeon).", "HSE06 levels in VASP, 4 runs (100 atoms): 226 to 365 s each on 16 vCPUs (AMD EPYC).", "r²SCAN optical spectrum in VASP, 4 runs (100 atoms): 567 to 1,029 s each on 16 vCPUs (AMD EPYC)."]}